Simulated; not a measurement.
{"formula": "SiSeS", "space_group": "Cmmm", "property": "electronic permittivity and Born charges", "method": {"name": "HSE06 perturbation theory, with the ions held, on the structure from r²SCAN+rVV10", "program": "dft", "known_error": "In our tests of HSE06 on 19 crystals without moments, the electronic permittivity was typically 2% from the measured one, and at worst 35% too low."}, "notes": ["The indices and the reflectance, at normal incidence, hold well below the gap and above the vibrations, and the polarisability is by Clausius and Mossotti's relation. A single permittivity is a mean over directions, and the single index and the reflectance follow from the mean electronic permittivity. The principal indices are listed lowest first, and the birefringence is their spread.", "Tensors have x along a and y in the plane of a and b, and a Born tensor is that of the atom at its site's listed position, with a row for each direction of the field.", "The structure's stability wasn't tested in HSE06.", "The remaining notes are on the crystal's structure and ground state.", "The gap in r²SCAN+rVV10 is typically 20 to 30% too narrow, by our tests."], "structure": {"cell": {"a": 9.968, "b": 8.499, "c": 3.508}, "sites": [["Si", "4g", 0.139, 0, 0], ["Se", "4h", 0.2869, 0, 0.5], ["S", "4i", 0, 0.1907, 0]], "relaxed_in": "r²SCAN+rVV10", "starting_structure": "a calculated one from the Alexandria database"}, "values": {"electronic_permittivity": 4.59, "refractive_index": 2.14, "principal_refractive_indices": [1.91, 2.119, 2.373], "birefringence": 0.463, "reflectance_below_the_gap": 0.132, "electronic_polarisability_Å3_per_formula_unit": 9.66, "electronic_permittivity_tensor": [[4.49, 0, 0], [0, 3.65, 0], [0, 0, 5.63]], "born_charges_e": [{"site": "Si", "mean": 2.22, "tensor": [[2.45, 0, 0], [0, 1.03, 0], [0, 0, 3.18]]}, {"site": "Se", "mean": -1.2, "tensor": [[-0.87, 0, 0], [0, -0.19, 0], [0, 0, -2.53]]}, {"site": "S", "mean": -1.02, "tensor": [[-1.58, 0, 0], [0, -0.84, 0], [0, 0, -0.65]]}]}, "ground_state": {"method": "r²SCAN+rVV10", "program": "dft", "energy_above_hull_meV_per_atom": 16, "magnetic_order": "none"}, "run_times": {"this_property": ["HSE06 single point (6 atoms, 32 k-points): 6 s on 16 vCPUs (AMD EPYC).", "HSE06 DFPT permittivity and Born charges with their ground state (6 atoms, 32 k-points, 480-point k-mesh for the field's response in a reduced basis, 960-point k-mesh for the sum of the electric susceptibility, 16-point k-mesh for the exact exchange in that response): 27 min on 16 vCPUs (AMD EPYC).", "Together these used 7.3 vCPU-hours."]}}